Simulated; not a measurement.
{"step": "Rh(acac)3* → Rh(acac)2* + acac*", "covered_by": "N(CH3)2*, 4 in the cell, or 2.5 a nm²", "abbreviations": {"acac": "acetylacetonate, C5H7O2"}, "face": "MnP-type RhSi(011)", "about": "Part of a network of reactions for the thermal atomic layer deposition of RhSi on itself. The slab was cut from the crystal at rev-vdW-DF2's lattice (a = 5.570, b = 3.107, c = 6.393 Å), and is 7.0 Å thick, with its lowest 50% of atoms held and Si outermost. In rev-vdW-DF2 it had the lowest surface energy of 38 endings of 9 low-index faces that aren't polar, each in its smallest cell, at chemical potentials midway between those of the film's equilibria with its two neighbouring solids. In rev-vdW-DF2's tests of this slab with Cl, CO and an adatom, a finer k-mesh than the energies' moved an energy of adsorption by up to 0.02 eV (1.2%), and more held layers by 0.05 eV (3.8%), where the percentages are of those energies' mean size. The film is taken to be this form of the crystal, though it may grow in another, or be amorphous.", "method": "Plane-wave PAW DFT in our DFT code. rev-vdW-DF2 made the structures and vibrations, from starts that learned potentials proposed, and r²SCAN+rVV10, optB88-vdW and RPBE are single points on those structures. optB88-vdW is close kin to rev-vdW-DF2, so their agreement shows little. RPBE has no dispersion, so it binds large fragments too weakly, to the slab and to each other. A star marks what is adsorbed. Energies are electronic, with no zero-point energy unless they say so. PET-MAD ran with D3 dispersion. The slab is Rh48Si48, with its lowest 48 atoms held, in a cell of 1.58 nm² by 30 Å, with a dipole correction. Its k-mesh is 2×2 shifted for structures and 2×2 shifted for energies, which are extrapolated from a Gaussian smearing of 0.2 eV. Each energy had a search for lower electronic states. rev-vdW-DF2's also tested for a magnet, and the other methods have spin only where it found one. In a bond or a structure the slab's atoms are marked (s) and the layer's (l), and z is from the slab's highest atom under the layer alone. Atoms count as bonded within 1.22 times the sum of their covalent radii plus 0.1 Å, and hollows of different stacking aren't told apart. Wavenumbers are with the slab held still, so by the reduced mass the stretch of a bond to one of its atoms is too low, by up to about half where that atom is much the lighter. The layer is held still too, so the stretch of a heavy atom's bond to one of its light atoms can be several times too low. The layer's copies are spectators, and whatever the equation names is added to them. Every structure has that same count, which stay whole on the slab but are arranged anew, and its energy is taken against the layer alone, as its own search arranged it, which needn't be the lowest way. What is added can squeeze the spectators into the rest of a small cell, which can cost more than on a wide face at this coverage. Only a metal atom that is added, bare or in a complex, may bond to spectators, and not if one of its ligands is their like. Any other bond to one counts as another species, and so as another step. Whether such a layer would form, or last at a process's temperature, isn't tested here. Each reactant and product is at its lowest found, in a cell of its own with the whole layer. But Rh(acac)3* was sought by landing the free molecule, so a lower form may lie behind a barrier. A path may pass through such a form, and the values still count from the given one.", "the_layer_alone_in_rev-vdW-DF2": {"copies_by_their_bonds": {"N to 1 Si": 4}}, "search": "The learned potential PET-MAD began 32 scans, tried tops in 144 further arrangements of the spectators, and refined the lowest. DFT tried 2 of its lowest paths, and a lower one may exist. Moves between sites, of the spectators too, are taken to be faster than the step.", "known_errors": ["Against 15 barriers of small molecules on Ru, Rh, Ir and NiAl, derived from measurements (three are those of functionals that match molecular beams, one of them RPBE), the mean absolute error was 0.41 eV (46% of the mean size) in rev-vdW-DF2, 0.50 (55%) in r²SCAN+rVV10, 0.35 (39%) in optB88-vdW and 0.16 (18%) in RPBE. On average rev-vdW-DF2 put the 7 from the gas 0.56 eV (77%) too low, the 5 splittings on the surface 0.29 eV (31%) too low and the 3 recombinations 0.28 eV (22%) too high. In rev-vdW-DF2, 29 differences between them of over 0.2 eV (0.87 on average) were 58% off, and 86% had the right sign. So rev-vdW-DF2 missed our pass mark (0.2 eV and 25%, with differences under 50% off and 85% right in sign). RPBE met it. Trends between faces are barely tested. No measured case had a halogen, a precursor or a large ligand, or was on Mo or a silicide.", "In all 26 whole reactions that were checked against tabulated enthalpies (of metal halides, carbonyls and RuO₄), all four methods put the way from the gaseous precursor to the film too far uphill, by a mean 1.6 to 1.9 eV a molecule (47% to 57% of the mean size). Their spread doesn't show this error, and how it's shared among the steps is unknown.", "That check is of clean faces. Among spectators only two values were checked, water's binding among O on Ru and CO's barrier to burning among O on Rh (with 0.44 of a layer, against the measured 0.5), and the mean absolute error was 0.18 eV (20% of the mean size) in rev-vdW-DF2, 0.33 (37%) in r²SCAN+rVV10, 0.18 (21%) in optB88-vdW and 0.27 (30%) in RPBE. These are too few for a pass.", "A lower arrangement may exist. A fragment that is no step's reactant has seldom had such a start.", "Of 161 random states and tops on covered faces, a search twice as long from another seed found one lower by over 0.1 eV for 29 (18%), by 1.12 eV at most, and only a higher one for 25. It found one for 1 of the 2 that had none.", "In 14 random cases with no spin in the narrower cells, VASP's r²SCAN+rVV10 gave the saddles' heights over their two ends within 0.008 eV of this program's on average (1.0% of their mean size), and 0.04 eV at worst."], "outcome": "The top is a saddle that was converged on DFT's forces, with a negative curvature along its mode. DFT relaxations from its two sides gave the structures before and after it. Those could stop at 0.05 eV/Å, so either may be a shelf and no true minimum.", "top_above_the_reactants_eV": {"covered": {"rev-vdW-DF2": 1.23, "r²SCAN+rVV10": 0.9, "optB88-vdW": 1.23, "RPBE": 3.17, "range": "2.27 eV, 139% of their mean size (0.33 eV without RPBE)"}}, "top_above_the_free_molecule_eV": {"covered": {"rev-vdW-DF2": 0.12, "r²SCAN+rVV10": -0.38, "optB88-vdW": -0.28, "RPBE": 3.89, "range": "4.27 eV, 366% of their mean size (0.50 eV without RPBE)", "signs": "differ"}}, "rates": {"about": "By transition-state theory, at kT/h over the highest in free energy of the top and the two sides, with no tunnelling, diffusion or count of equivalent paths. Where two fragments meet, a constant is per site, and is to be multiplied by both coverages. The adsorbate's atoms vibrate harmonically on a rigid slab, with imaginary modes and those under 50 cm⁻¹ raised to that, which understates the entropy of what is loosely bound. They leave out the layer's own vibrations and the entropy of its arrangements. The products apart have no energy here, so no rise to them is counted.", "°C": [200, 300, 400], "forward": {"rev-vdW-DF2_zero_point_change_to_the_top_eV": -0.1, "rev-vdW-DF2_prefactor_over_the_top_at_300_°C_per_s": "1.5e+10", "log10_rate_constant_per_s": {"rev-vdW-DF2": [-1.9, 0.2, 1.7], "r²SCAN+rVV10": [1.6, 3.1, 4.2], "optB88-vdW": [-1.9, 0.2, 1.7], "RPBE": [-22.6, -16.9, -12.9], "range": [24.2, 20.0, 17.1], "range_without_RPBE": [3.5, 2.9, 2.5]}}, "from_the_gas": {"about": "Of an ideal gas that is trapped at every collision, and then either leaves or takes this step, on 15 sites a nm². It assumes a free way to where the path begins, which may be a ready hole in the layer, so the real chance may be orders of magnitude lower.", "collisions_per_site_and_s_at_10_Pa": [4000.0, 3700.0, 3400.0], "log10_chance_per_collision_if_the_way_in_is_free": {"rev-vdW-DF2": [-9.8, -9.6, -9.4], "r²SCAN+rVV10": [-4.5, -5.2, -5.7], "optB88-vdW": [-5.6, -6.1, -6.5], "RPBE": [-49.9, -42.7, -37.6], "range": [45.4, 37.5, 31.9], "range_without_RPBE": [5.3, 4.4, 3.7]}}}, "in_rev-vdW-DF2": {"apart": {"Rh(acac)3*": "no bond to the slab"}, "along_the_path": {"before": {"eV_against_the_top_on_the_structures_mesh": -1.09, "parting_Rh1–O29_Å": 2.06, "bonded": "C to 1 Si; C to 1 Rh; O to 1 Si"}, "top": {"eV_against_the_top_on_the_structures_mesh": 0.0, "parting_Rh1–O29_Å": 2.5, "bonded": "C to 1 Si (×2); C to 1 Rh and 1 Si; O to 1 Si"}, "after": {"eV_against_the_top_on_the_structures_mesh": -0.55, "parting_Rh1–O29_Å": 2.84, "bonded": "C to 1 Si (×2); C to 1 Rh and 1 Si; O to 1 Si"}}, "at_the_top": {"bonds_to_the_slab_Å": {"C8–Si(s)": [2.18], "C22–Si(s)": [1.94], "C24–Rh(s)": [2.27], "C24–Si(s)": [2.43], "O29–Si(s)": [1.71]}, "own_bonds_Å": {"C2–C6": 1.5, "Rh1–O7": 2.01, "C6–O7": 1.26, "C6–C8": 1.45, "C8–C10": 1.46, "C10–C11": 1.49, "Rh1–O15": 2.02, "C10–O15": 1.26, "C16–C20": 1.5, "C20–O21": 1.23, "C20–C22": 1.52, "C22–C24": 1.54, "C24–C25": 1.49, "C24–O29": 1.42, "C30–C34": 1.51, "Rh1–O35": 1.99, "C34–O35": 1.28, "C34–C36": 1.4, "C36–C38": 1.4, "C38–C39": 1.51, "Rh1–O43": 2.02, "C38–O43": 1.28}, "bader_charge_e": -1.46, "bader_charges_e": {"Rh1": 1.14, "C2": -0.01, "C6": 0.81, "O7": -1.07, "C8": -0.37, "C10": 0.81, "C11": -0.0, "O15": -1.05, "C16": -0.03, "C20": 0.96, "O21": -1.12, "C22": -0.59, "C24": 0.38, "C25": 0.02, "O29": -1.28, "C30": 0.02, "C34": 0.74, "O35": -1.06, "C36": -0.05, "C38": 0.75, "C39": 0.02, "O43": -1.05}, "work_function_eV": {"the_layer_alone": 4.08, "with_it": 3.72}, "moment_of_the_cell_μB": 0.91, "wavenumbers_cm-1": "108i 32 52 55 63 66 71 87 92 95 100 111 132 137 142 149 158 160 169 182 188 203 206 219 226 229 241 252 260 271 281 284 302 304 319 335 386 399 428 432 445 457 483 515 534 590 604 617 624 625 649 659 672 682 768 769 830 839 879 925 926 926 930 934 966 985 991 995 1001 1002 1009 1013 1014 1015 1019 1094 1121 1150 1161 1186 1225 1232 1254 1310 1331 1343 1344 1346 1347 1375 1384 1387 1389 1398 1402 1406 1409 1411 1421 1422 1425 1426 1446 1497 1507 1519 1532 1634 2869 2887 2888 2908 2922 2946 2953 2965 2966 2982 2983 3000 3008 3009 3019 3040 3042 3047 3049 3064 3106", "to_the_nearest_spectators_Å": ["H5–H(l) 2.21", "H26–N(l) 2.36", "H9–N(l) 2.50"]}}, "notes": ["Rh(acac)3* is bound differently on the clean face (C to 1 Si (×2); C to 1 Rh; O to 1 Si), so the two faces' values are of unlike states.", "The clean face's top is no saddle.", "In RPBE the reactant lies above the free molecule at this structure, so barriers and rates from that state mean little there."], "doubts": ["The barrier to getting through the layer from the gas has no estimate here, and may be what limits this step."], "run_times": ["a search for a fragment's layers with the learned potential PET-MAD (186 atoms): 5,794 s on 16 vCPUs (AMD EPYC).", "anneals by molecular dynamics, and relaxations with a learned potential, and not DFT (132 atoms): 88 s on one shared H100.", "relaxations with a learned potential, and not DFT (132 atoms): 2 s on one shared H100.", "rev-vdW-DF2 relaxation of a slab in our DFT code, 4 runs (132 atoms): 179 to 361 s each on 16 vCPUs (AMD EPYC).", "rev-vdW-DF2 single point on a slab in our DFT code, with a search for lower electronic states, 4 runs (132 to 175 atoms): 41 to 834 s each on 16 vCPUs (AMD EPYC).", "a search for a fragment's poses with the learned potential PET-MAD (139 atoms): 2,314 s on 16 vCPUs (AMD EPYC).", "a search for a step's saddles with the learned potential PET-MAD, 2 runs (139 to 175 atoms): 2,735 to 4,970 s each on 16 vCPUs (AMD EPYC).", "a search for a fragment's poses among spectators with the learned potential PET-MAD (175 atoms): 975 s on 16 vCPUs (AMD EPYC).", "rev-vdW-DF2 search for a saddle and its ends in our DFT code, with the learned potential PET-MAD choosing the steps (175 atoms): 4,259 s on 16 vCPUs (AMD EPYC).", "r²SCAN+rVV10 single point on a slab in our DFT code, with a search for lower electronic states, 2 runs (132 to 175 atoms): 290 to 732 s each on 16 vCPUs (AMD EPYC, Intel Xeon).", "optB88-vdW single point on a slab in our DFT code, with a search for lower electronic states, 2 runs (132 to 175 atoms): 58 to 402 s each on 16 vCPUs (AMD EPYC).", "RPBE single point on a slab in our DFT code, with a search for lower electronic states, 2 runs (132 to 175 atoms): 35 to 471 s each on 16 vCPUs (AMD EPYC).", "rev-vdW-DF2 force constants of an adsorbate by finite differences in our DFT code, 8 runs (175 atoms): 1,880 to 6,881 s each on 16 vCPUs (AMD EPYC, Intel Xeon)."]}